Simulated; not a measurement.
{"formula": "CaNb2O6", "space_group": "Pbcn", "property": "the band gap in LAK, TASK, mTASK or HLE17, semilocal stand-ins for a hybrid", "method": {"name": "a meta-GGA made for gaps, starting from the crystal as relaxed in r²SCAN", "program": "VASP 6.6.1", "settings": {"functional": "TASK"}, "run_in": "TASK", "in_general": "Each meta-GGA is self-consistent on the ground state's structure and magnetic order, without spin–orbit coupling. Against measured gaps, our mean signed errors for s–p semiconductors and for insulators over 4.5 eV were: TASK +0.1 and −0.5 eV, mTASK +0.4 and +0.5, LAK −0.2 and −2.4, HLE17 −0.3 and −1.7, and r²SCAN −0.6 and −2.5. All were low for oxides with empty d shells, and TASK averaged −0.7 in oxides and fluorides. VASP gives the levels, and our own scripts find the band edges. Any check in GPAW calls Libxc through a wrapper of our own for LAK and HLE17, and makes some of its PAW files afresh."}, "structure": {"cell": {"a": 15.001, "b": 5.784, "c": 5.218}, "sites": [["Ca", "4c", 0, 0.2221, 0.25], ["Nb", "8d", 0.1651, 0.3138, 0.7009], ["O", "8d", 0.0884, 0.0986, 0.5954], ["O", "8d", 0.0997, 0.4304, 0.9916], ["O", "8d", 0.243, 0.3599, 0.3766]], "relaxed_in": "r²SCAN", "starting_structure": "a measured one from the Crystallography Open Database"}, "values": {"band_gap_in_TASK_in_eV": 4.71, "excess_of_the_least_direct_gap_over_the_band_gap_in_TASK_in_eV": 0.09}, "notes_on_the_results": {"notes": ["Band gap in TASK, by VASP, on the structure that r²SCAN gave: 4.71 eV, indirect, from a point near k = (0, 0, 0.33) to Γ. The least direct gap is 4.80 eV, at Γ. Here k is in the reciprocal axes of the conventional cell.", "Band gap in r²SCAN itself, by our DFT code in the ground state: 4.22 eV, indirect, from a point near k = (0, 0, 0.32) to Γ."]}, "run_times": {"this_calculation": ["VASP, TASK ground state and band-edge search (36 atoms, 24 k-points): 23 min on 16 vCPUs (AMD EPYC)."]}}